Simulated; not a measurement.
{"material": "amorphous SiO₂/largely crystalline HfO₂ with an oxide layer of 75% C and 25% Lu", "family": "dipole layers between amorphous silica and largely crystalline hafnia", "design": {"dopant": "Lu", "codopant": "C", "share": 75}, "added_cations_1e14_per_cm2": {"C": 5.44, "Lu": 1.81}, "method": "Learned potentials made this structure. NEP89 quenched the two films, and PET-MAD relaxed them, and then, with every mass set to 25 u, melted the middle of the stack at 5000 K, held it at 3200 K for 4.5 ps, cooled it to 1400 K in 9 ps and then to 100 K, and relaxed it. r²SCAN at 500 eV (PAW, Γ point, dipole correction) then relaxed it for up to 12 steps, towards 0.12 eV/Å. Atoms tagged 0 stayed where the potentials put them, and those tagged 2 moved as one body. The undoped stacks' and crystalline oxides' values were calculated beforehand in the DFT code, with the same PAW files. A threshold shift is the vacuum step of a blank, which is the same stack with a layer of HfO₂, less this stack's. In trials with C alone, no chain of bonds joined the silica to the hafnia in 12 of 16 cells. The shift of such a cell is that of two separate faces with the oxide between them, and not of a bonded gate stack. About half of the carbon was free CO₂.", "check_against_measurements": "This method missed its check: for six elements, differences between mean shifts were 0.32 V off, where 0.25 was allowed and predicting no change gives 0.44. That supports a large change's direction, and not its size. The other quantities are unchecked. No measured shift was compared for C. No measured shift was compared for Lu.", "limits": "There is no silicon channel, gate metal or fixed charge, and the layer was put at the interface by hand. The potentials have no explicit long-range electrostatics. PET-MAD's energies favour large dipoles more than r²SCAN's do, so it probably exaggerates differences between layers. The slab's free faces can set its gap. The melt's height is fixed by an assumed volume for each oxide, which the added thickness mostly repeats.", "note": "This is one small glass. Its step scatters from glass to glass by 0.6 to 1.2 V, depending on the layer, so only the mean of many is a prediction. A state's shares are as the DFT code divides it among the atoms, and another division would give other shares.", "zero_of_the_shifts": "The blank only adds HfO₂ to HfO₂, which should shift nothing, yet its vacuum step lies 0.26 ± 0.05 V from that of the stack with no layer, for an unknown cause. So the zero of these shifts is unsure by about that much, and those from the blank were mostly more negative than the measured ones.", "threshold_shift_of_all_cells_V": {"mean": -0.466, "standard_error": 0.112, "cells": 119, "mean_from_the_stack_with_no_layer": -0.196}, "r2SCAN": {"vacuum_step_hafnia_less_silica_eV": -2.077, "slab_gap_eV": 4.128, "highest_filled_state_shares": {"O": 0.91, "Si": 0.03, "Hf": 0.0, "C": 0.0, "Lu": 0.06}, "lowest_empty_state_shares": {"O": 0.4, "Si": 0.0, "Hf": 0.6, "C": 0.0, "Lu": 0.0}, "threshold_shift_V": 0.074, "largest_force_left_eV_per_angstrom": 1.026, "dopants": {"C": {"effective_coordination_number": 2.15, "oxygen_bond_angstrom": 1.182, "share_of_its_oxygens_on_Si": 0.0, "share_of_its_oxygens_on_Hf": 0.23}, "Lu": {"effective_coordination_number": 4.15, "oxygen_bond_angstrom": 2.125, "share_of_its_oxygens_on_Si": 0.33, "share_of_its_oxygens_on_Hf": 0.44}}, "Si_O_Si_bridges": 46, "oxygens_on_one_Si": 4, "O_O_bonds": 0}, "structure_from_the_learned_potentials": {"cell_angstrom": [10.5, 10.5, 31.0], "elements": "O O Si O Si Si Si O O O O Si O O O O O O O Si O Si O Si O Si Si O O Si O Si O O O O O Si O O Si O Si Si O O Si O O O O Si Si O O O Si O Si O O O O O O O O Si O Si Si O Hf O O Hf O Hf O O Hf O Hf O O O O O Hf Hf O O Hf O O O O Hf O O Hf O O O O O O O Hf Hf O O O O Hf O Hf O Hf Hf O O Hf Hf Hf O O Hf O O Hf O Hf O O O O Hf O Hf O O O O C O O O O O Lu O C O O O O C O O C O O Lu O C C", "tags": "01110001101101101001010101101101101111000100010111111011000110001001110122111111122221211221121121211211112212212122222112221121222221112211212111111111111111111111111", "positions_angstrom": [[1.367, 3.552, 9.436], [1.669, 5.355, 11.225], [6.848, 4.933, 9.968], [4.816, 4.601, 12.983], [2.68, 0.043, 7.641], [1.785, 3.06, 7.94], [7.221, 2.867, 6.325], [5.218, 1.952, 12.869], [8.87, 8.854, 11.354], [1.906, 1.447, 7.873], [7.015, 0.291, 11.97], [4.289, 8.477, 12.698], [5.672, 4.278, 9.028], [6.135, 7.793, 17.464], [5.246, 7.207, 13.075], [3.459, 10.0, 8.987], [2.974, 2.936, 13.842], [0.466, 3.497, 7.015], [2.461, 7.602, 8.967], [1.424, 3.379, 13.64], [6.526, 1.433, 5.924], [1.267, 8.625, 13.394], [8.234, 2.994, 7.677], [7.983, 10.165, 10.837], [9.153, 5.465, 6.947], [5.834, 5.788, 12.56], [7.233, 1.52, 16.138], [6.089, 9.77, 7.158], [6.703, 0.738, 14.745], [6.032, 0.584, 13.244], [8.081, 5.749, 9.266], [10.271, 9.728, 11.088], [1.039, 2.977, 12.091], [5.876, 3.805, 6.538], [0.423, 2.761, 14.73], [0.818, 9.798, 12.321], [6.004, 5.929, 10.948], [1.905, 3.763, 10.936], [10.291, 7.312, 8.26], [7.688, 7.738, 7.736], [4.943, 3.433, 7.849], [9.369, 0.574, 10.714], [8.811, 6.591, 8.068], [9.366, 3.856, 6.795], [3.839, 0.305, 6.494], [3.933, 8.484, 11.116], [5.399, 0.698, 6.89], [3.442, 3.264, 11.232], [9.666, 5.202, 12.105], [7.288, 5.32, 13.154], [2.874, 8.403, 13.452], [0.65, 5.749, 12.443], [8.343, 4.312, 12.383], [5.242, 8.067, 8.948], [7.6, 3.885, 10.983], [1.27, 4.997, 13.757], [3.756, 8.474, 9.519], [8.5, 3.417, 5.406], [6.584, 8.789, 8.325], [5.964, 2.26, 16.759], [0.596, 7.314, 12.692], [1.533, 9.385, 7.345], [3.312, 3.668, 7.638], [7.314, 9.8, 9.374], [8.375, 2.623, 15.752], [0.505, 9.265, 9.738], [5.182, 1.82, 8.081], [9.376, 2.221, 14.518], [8.739, 2.977, 13.209], [4.156, 3.156, 12.723], [1.046, 8.33, 8.524], [9.496, 0.637, 14.612], [8.355, 9.666, 24.06], [4.857, 0.602, 25.587], [3.673, 10.459, 15.755], [1.523, 0.415, 19.438], [1.346, 9.449, 21.985], [4.864, 5.687, 20.329], [6.861, 6.455, 21.031], [4.82, 9.536, 21.952], [10.097, 2.872, 21.466], [10.102, 5.534, 23.778], [1.35, 4.415, 24.064], [3.105, 0.278, 23.776], [3.103, 5.525, 23.769], [6.697, 4.159, 19.866], [10.105, 0.283, 23.768], [4.813, 1.7, 21.667], [3.013, 8.274, 21.352], [6.605, 7.001, 25.16], [1.353, 0.6, 25.588], [3.06, 9.731, 19.877], [3.076, 2.921, 21.331], [1.35, 3.042, 25.538], [0.84, 3.005, 17.706], [1.294, 4.225, 21.982], [4.85, 3.044, 25.542], [8.404, 5.39, 20.257], [3.102, 3.0, 23.582], [9.444, 8.269, 17.409], [6.606, 2.815, 21.363], [8.352, 5.854, 25.594], [8.747, 6.438, 18.471], [1.282, 1.836, 20.989], [6.536, 9.736, 19.928], [8.333, 9.291, 21.916], [10.103, 8.257, 23.581], [6.604, 8.255, 23.577], [6.527, 8.365, 21.424], [10.104, 7.004, 25.166], [4.854, 5.852, 25.583], [10.127, 4.2, 19.966], [10.105, 3.007, 23.58], [8.333, 4.098, 21.945], [3.105, 6.999, 25.157], [3.104, 8.251, 23.573], [10.105, 1.75, 25.162], [6.606, 0.282, 23.77], [6.605, 1.748, 25.166], [1.301, 5.615, 20.425], [8.466, 1.734, 20.885], [8.355, 0.6, 25.588], [1.354, 9.665, 24.059], [3.104, 1.748, 25.166], [10.161, 8.552, 21.262], [2.862, 4.278, 19.915], [8.353, 8.296, 25.534], [4.793, 0.324, 20.201], [4.853, 8.293, 25.531], [8.356, 3.042, 25.536], [4.853, 4.411, 24.063], [6.605, 5.53, 23.772], [8.354, 4.417, 24.066], [3.446, 1.761, 19.475], [8.619, 8.412, 19.473], [9.851, 6.515, 21.155], [1.356, 8.294, 25.532], [4.855, 9.665, 24.06], [3.016, 6.279, 21.321], [8.128, 0.293, 19.382], [1.356, 5.853, 25.59], [10.132, 10.313, 19.938], [6.599, 3.003, 23.585], [6.284, 1.662, 19.57], [6.031, 6.907, 16.718], [8.003, 0.566, 17.358], [8.292, 7.797, 14.867], [4.759, 10.311, 17.793], [0.768, 8.831, 14.882], [3.016, 3.186, 16.942], [5.067, 3.182, 18.318], [1.329, 5.84, 18.08], [1.918, 3.08, 17.317], [4.818, 5.266, 18.472], [4.801, 7.696, 20.375], [2.553, 6.701, 16.316], [1.135, 0.282, 17.581], [8.947, 7.714, 18.41], [4.891, 4.202, 21.844], [9.37, 5.797, 15.321], [8.829, 6.792, 15.082], [5.955, 6.045, 15.952], [1.309, 7.682, 20.192], [10.224, 9.98, 16.176], [5.029, 9.812, 13.234], [1.956, 6.286, 17.196], [4.21, 10.391, 16.765]]}, "structure_after_r2SCAN": {"cell_angstrom": [10.5, 10.5, 31.0], "elements": "O O Si O Si Si Si O O O O Si O O O O O O O Si O Si O Si O Si Si O O Si O Si O O O O O Si O O Si O Si Si O O Si O O O O Si Si O O O Si O Si O O O O O O O O Si O Si Si O Hf O O Hf O Hf O O Hf O Hf O O O O O Hf Hf O O Hf O O O O Hf O O Hf O O O O O O O Hf Hf O O O O Hf O Hf O Hf Hf O O Hf Hf Hf O O Hf O O Hf O Hf O O O O Hf O Hf O O O O C O O O O O Lu O C O O O O C O O C O O Lu O C C", "tags": "01110001101101101001010101101101101111000100010111111011000110001001110122111111122221211221121121211211112212212122222112221121222221112211212111111111111111111111111", "positions_angstrom": [[1.367, 3.552, 9.436], [1.619, 5.312, 11.307], [6.819, 4.964, 9.944], [4.745, 4.567, 12.92], [2.68, 0.043, 7.641], [1.785, 3.06, 7.94], [7.221, 2.867, 6.325], [5.091, 1.909, 12.703], [8.843, 8.798, 11.326], [1.906, 1.447, 7.873], [6.887, 0.185, 11.901], [4.152, 8.408, 12.692], [5.672, 4.278, 9.028], [5.091, 7.763, 16.668], [5.144, 7.171, 13.073], [3.459, 10.0, 8.987], [2.882, 2.917, 13.775], [0.466, 3.497, 7.015], [2.461, 7.602, 8.967], [1.293, 3.229, 13.583], [6.526, 1.433, 5.924], [1.151, 8.534, 13.409], [8.234, 2.994, 7.677], [7.955, 10.118, 10.839], [9.153, 5.465, 6.947], [5.748, 5.771, 12.519], [6.848, 1.621, 15.894], [6.089, 9.77, 7.158], [6.45, 0.711, 14.587], [5.847, 0.53, 13.09], [8.081, 5.749, 9.266], [10.238, 9.684, 11.084], [0.961, 2.897, 12.016], [5.876, 3.805, 6.538], [0.277, 2.474, 14.574], [0.783, 9.703, 12.318], [5.96, 5.959, 10.919], [1.85, 3.743, 10.93], [10.291, 7.312, 8.26], [7.688, 7.738, 7.736], [4.943, 3.433, 7.849], [9.331, 0.537, 10.765], [8.811, 6.591, 8.068], [9.366, 3.856, 6.795], [3.839, 0.305, 6.494], [3.84, 8.42, 11.112], [5.399, 0.698, 6.89], [3.379, 3.249, 11.172], [9.568, 5.165, 12.037], [7.202, 5.322, 13.117], [2.755, 8.275, 13.475], [0.536, 5.659, 12.478], [8.237, 4.306, 12.334], [5.242, 8.067, 8.948], [7.509, 3.88, 10.945], [1.038, 4.828, 13.796], [3.756, 8.474, 9.519], [8.5, 3.417, 5.406], [6.584, 8.789, 8.325], [5.657, 2.634, 16.219], [0.466, 7.212, 12.764], [1.533, 9.385, 7.345], [3.312, 3.668, 7.638], [7.314, 9.8, 9.374], [8.262, 2.397, 15.628], [0.505, 9.265, 9.738], [5.182, 1.82, 8.081], [9.196, 2.053, 14.324], [8.588, 2.963, 13.132], [4.064, 3.138, 12.652], [1.046, 8.33, 8.524], [9.169, 0.48, 14.148], [7.099, 9.633, 23.523], [3.601, 0.568, 25.05], [2.604, 10.802, 15.017], [0.364, 0.327, 19.086], [0.138, 9.432, 21.438], [3.591, 5.596, 19.782], [5.629, 6.398, 20.501], [3.572, 9.488, 21.416], [8.858, 2.867, 20.946], [8.847, 5.501, 23.241], [0.095, 4.382, 23.527], [1.849, 0.245, 23.238], [1.848, 5.492, 23.232], [5.522, 4.115, 19.327], [8.849, 0.25, 23.23], [3.608, 1.663, 21.192], [1.788, 8.219, 20.819], [5.349, 6.968, 24.623], [0.097, 0.567, 25.051], [1.928, 9.606, 19.305], [1.832, 2.874, 20.822], [0.094, 3.009, 25.001], [0.019, 3.123, 17.371], [0.038, 4.221, 21.441], [3.594, 3.01, 25.005], [7.185, 5.372, 19.728], [1.847, 2.966, 23.045], [8.403, 8.225, 17.003], [5.373, 2.782, 20.857], [7.096, 5.82, 25.057], [7.551, 6.393, 17.932], [0.005, 1.796, 20.579], [5.258, 9.666, 19.381], [7.07, 9.288, 21.349], [8.848, 8.224, 23.044], [5.348, 8.222, 23.04], [5.263, 8.3, 20.873], [8.849, 6.971, 24.629], [3.598, 5.819, 25.046], [8.893, 4.166, 19.418], [8.849, 2.974, 23.043], [7.088, 4.089, 21.42], [1.849, 6.965, 24.62], [1.848, 8.218, 23.036], [8.85, 1.717, 24.625], [5.35, 0.249, 23.233], [5.349, 1.715, 24.628], [0.076, 5.575, 19.848], [7.22, 1.683, 20.485], [7.1, 0.567, 25.051], [0.098, 9.632, 23.522], [1.849, 1.715, 24.629], [8.933, 8.484, 20.78], [1.695, 4.261, 19.425], [7.098, 8.262, 24.996], [3.568, 0.313, 19.704], [3.598, 8.26, 24.994], [7.1, 3.009, 24.998], [3.598, 4.377, 23.526], [5.349, 5.497, 23.235], [7.099, 4.384, 23.528], [2.085, 1.645, 19.143], [7.391, 8.338, 18.986], [8.624, 6.458, 20.641], [0.1, 8.261, 24.995], [3.6, 9.631, 23.522], [1.75, 6.24, 20.798], [6.987, 0.161, 19.078], [0.1, 5.82, 25.052], [8.942, 10.222, 19.532], [5.343, 2.97, 23.047], [5.05, 1.647, 19.066], [5.214, 6.709, 16.17], [7.167, 0.6, 17.169], [8.193, 7.895, 14.31], [3.587, 10.719, 17.117], [0.562, 8.766, 14.865], [2.214, 2.973, 16.63], [4.376, 3.246, 17.628], [0.561, 5.985, 17.526], [1.107, 3.031, 17.018], [3.66, 5.23, 17.916], [3.564, 7.594, 19.873], [2.191, 6.694, 16.018], [0.056, 0.319, 17.227], [7.794, 7.66, 17.931], [3.672, 4.162, 21.322], [9.152, 5.922, 15.078], [8.664, 6.892, 14.682], [5.358, 5.683, 15.645], [0.051, 7.646, 19.678], [9.506, 9.731, 15.756], [4.82, 9.79, 13.173], [1.398, 6.336, 16.774], [3.073, 10.744, 16.062]]}, "run_times": ["melt and quench of 2 cells with the learned potential PET-MAD, 64 runs (167 atoms): 2,391 to 5,762 s each on 4 vCPUs (AMD EPYC, Intel Xeon).", "r²SCAN relaxation, 122 runs (167 atoms): 195 to 1,183 s each on 16 vCPUs (AMD EPYC, Intel Xeon).", "HSE06 single point, 4 runs (167 atoms): 502 to 599 s each on 16 vCPUs (AMD EPYC).", "r²SCAN relaxation (167 atoms): 534 s on 16 vCPUs (AMD EPYC)."]}